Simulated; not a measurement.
{"formula": "TiGeSb", "space_group": "P4/nmm", "property": "surface energy and work function", "of": {"face": "(1 0 0)", "termination": "TiGeSb, with TiGeSb at 1.85 Å beneath it as cut"}, "method": {"name": "r²SCAN on a slab", "program": "dft", "known_error": "In our r²SCAN tests, work functions were 0.2 eV too low on average and up to 0.7 (37 faces of 16 crystals), and five elements' mean surface energies within 21% of measurement; compounds' are untested."}, "notes": ["The surface stress is rough: in our test on one face of a metal, it went from 0.8 to 1.9 N/m with the mesh and the thickness.", "The cut breaks 13.1 Ti–Sb (2.85 Å), 6.6 Ge–Ge (2.62 Å) and 6.6 Ti–Ge (2.75 Å) bonds per nm², for the two new faces together.", "The slab is bare and stoichiometric. A learned potential (PET-OMat) chose its cut and starting positions, from which r²SCAN relaxed it. A reconstruction may have been missed, and no other thickness was tried.", "The values leave out spin–orbit coupling."], "structure": {"origin_choice": 2, "cell": {"a": 3.7, "c": 8.246}, "sites": [["Ti", "2c", 0.25, 0.25, 0.247], ["Ge", "2a", 0.75, 0.25, 0], ["Sb", "2c", 0.25, 0.25, 0.6161]], "relaxed_in": "r²SCAN", "starting_structure": "a measured one from the Crystallography Open Database", "slab": {"atoms": 24, "thickness_A": 14.8, "surface_cell": {"a": 3.7, "b": 8.25, "gamma": 90.0}}}, "values": {"surface_energy_J_per_m2": 1.29, "work_function_eV": 4.34, "tensile_surface_stress_averaged_over_directions_N_per_m": 1.3, "outer_atoms_move_out_from_slab_middle_A": {"Ti": -0.16, "Ge": 0.02, "Sb": 0.06}}, "ground_state": {"method": "r²SCAN", "program": "dft", "energy_above_hull_meV_per_atom": 0, "magnetic_order": "none"}, "notes_on_the_results": {"notes": ["Another cut of this face gives 1.28 J/m²."]}, "run_times": {"this_property": ["The learned potential PET-OMat, first guess at the structure, which DFT may not use (6 atoms): 8 s on 4 vCPUs (AMD EPYC).", "The learned potential PET-OMat, screening and relaxations of candidate slabs, 3 runs (at most 112 atoms): from 35 s (1 face) to 94 s (12 faces) on 16 vCPUs, summing to 2.8 min.", "r²SCAN relaxation in a fixed cell (12 atoms, 100 k-points, cell with vacuum, 5 steps): 38 s on 4 vCPUs (Intel Xeon 6975P-C).", "r²SCAN relaxation in a fixed cell, 3 runs (cell with vacuum, 5 steps): from 32 s (24 atoms, 50 k-points) to 2.2 min (48 atoms, 30 k-points) on 16 vCPUs (AMD EPYC), summing to 3.6 min.", "r²SCAN single point, 4 runs: from 11 s to 44 s (both of those: 6 atoms, 1,800 k-points) on 4 vCPUs, summing to 1.9 min.", "r²SCAN single point, 4 runs: from 19 s (12 atoms, 1,080 k-points) to 1.8 min (48 atoms, 60 k-points, cell with vacuum) on 16 vCPUs (AMD EPYC), summing to 3.2 min.", "Together these used 2.7 vCPU-hours.", "These runs were for 4 cuts of its faces together."]}}